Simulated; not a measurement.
{"formula": "ScCl5", "space_group": "P2/m", "property": "spin–orbit splittings at the band edges", "method": {"name": "r²SCAN with spin–orbit coupling", "program": "dft", "known_error": "In our tests on 11 semiconductors with no atom heavier than tellurium, r²SCAN's split-off energies were typically 5% under the measured ones (in Carrier and Wei, arXiv:cond-mat/0403409), while its gaps are usually too narrow, and its spin splittings have had only one test against measurement (Sakano et al., arXiv:1205.3005)."}, "notes": ["The bands, and so the gap, were made self-consistent with spin–orbit coupling, with no atom moved.", "The crystal has an inversion, which with time reversal keeps every level twofold, so no band's spins are split.", "Coordinates of k are in the reciprocal axes of the conventional cell.", "The remaining notes are on the crystal's structure and ground state.", "The gap of a halide in r²SCAN+rVV10 is typically 25 to 35% too narrow, by our tests."], "values": {"r²SCAN_gap_without_the_coupling_eV": 2.61, "r²SCAN_gap_with_the_coupling_eV": 2.57, "valence_top_at": "zone-boundary point k = (0, 0, 0.5)", "conduction_bottom_at": "zone-boundary point k = (0.5, 0, −0.5)", "valence_spin_splitting_meV": 0, "valence_spin_splitting_coefficient_α_eV_Å": 0, "conduction_spin_splitting_meV": 0, "conduction_spin_splitting_coefficient_α_eV_Å": 0}, "structure": {"cell": {"a": 3.658, "b": 4.992, "c": 9.031, "beta": 93.1}, "sites": [["Sc", "1a", 0, 0, 0], ["Cl", "1b", 0, 0.5, 0], ["Cl", "2m", 0.4756, 0, 0.8131], ["Cl", "2n", 0.0828, 0.5, 0.3967]], "relaxed_in": "r²SCAN+rVV10", "starting_structure": "a calculated one from the Alexandria database"}, "ground_state": {"method": "r²SCAN+rVV10", "program": "dft", "energy_above_hull_meV_per_atom": 65, "magnetic_order": "none"}, "notes_on_the_results": {"notes": ["Without the coupling, neither edge is a threefold level that lies clear of the other bands, so no split-off energy is given.", "The remaining notes are on the crystal's structure and ground state.", "The crystal's relaxation began in space group Pm with 6 atoms in the primitive cell, and ended within 0.03 Å of the higher symmetry of space group P2/m."]}, "run_times": {"this_property": ["r²SCAN single point, 2 runs (6 atoms): 8 s (60 k-points) and 18 s (224 k-points) on 4 vCPUs (Intel Xeon).", "r²SCAN single point with band energies, 3 runs (6 atoms, 60 k-points): from 9 s (bands at 10 k-points) to 21 s (bands at 56 k-points) on 4 vCPUs (Intel Xeon), summing to 50 s.", "r²SCAN+SOC single point with band energies (6 atoms, 60 k-points, with a search for the band edges over many further k-points): 5 s on 16 vCPUs (Intel Xeon).", "Together these used 6.4 vCPU-minutes."]}}